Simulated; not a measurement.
{"formula": "RbLi2YCl6", "space_group": "R-3", "property": "orbital make-up of the electronic states", "method": {"name": "r²SCAN+rVV10, with Löwdin's projections of the states", "program": "our DFT code", "known_error": "In our tests on 61 crystals, our DFT code and VASP agreed within 0.05 eV on a centre and 1 point on a share nine times in ten, but another choice of orbitals often changes a share by 10 to 60% of itself, and typically moves a centre by 0.1 eV, or by 0.3 for an early metal's d and 0.7 for a metal's p."}, "notes": ["Our DFT code projects the states on free atoms' orbitals, made orthogonal by Löwdin's method, and our own script averages over energy, so counts and shares are approximate.", "A shell's centre is the mean energy of the middle 80% of its filled states, over all its element's atoms, and its marks are the means around their 10% and 90% points. Its count includes its share of the bonds, so a formally empty shell has one too.", "Energies are from the valence-band top, and states are counted down to −17 eV. A shell may have gaps between its marks, so its centre is a mean and needn't be a level. Weight in a distant band can pull a mark far out, and the centre too.", "The shares of the highest filled and the lowest empty state are means over any states that are degenerate with them. Those within 0.3 eV can differ, since a flatter band nearby can outweigh that state.", "The rest of the states lies in shells that aren't named, such as most elements' outer s, or in no orbital, as between the atoms. Most metals' empty p shells aren't projected on, so their neighbours' counts and shares take in part of that weight.", "The d shell of Y is wide enough to take in part of the neighbours' states, so its weight in the filled states can be too high.", "These states are calculated without spin–orbit coupling, which would split Rb 4p.", "The remaining notes are on the crystal's structure and ground state.", "The gap of a halide in r²SCAN+rVV10 is typically 25 to 35% too narrow, by our tests."], "structure": {"cell": {"a": 6.509, "c": 23.303}, "sites": [["Rb", "3a", 0, 0, 0], ["Li", "6c", 0, 0, 0.1709], ["Y", "3b", 0, 0, 0.5], ["Cl", "18f", -0.0011, 0.3387, 0.5615]], "relaxed_in": "r²SCAN+rVV10", "starting_structure": "a calculated one from the Alexandria database"}, "values": {"filled_shells": {"Rb 4p": {"electrons_per_atom": 6.0, "centre_eV": -8.3, "lower_mark_eV": -8.3, "upper_mark_eV": -8.3}, "Y 4d": {"electrons_per_atom": 1.6, "centre_eV": null, "lower_mark_eV": null, "upper_mark_eV": -0.9}, "Cl 3p": {"electrons_per_atom": 5.6, "centre_eV": -1.02, "lower_mark_eV": -2.0, "upper_mark_eV": -0.2}}, "shares_within_0.3_eV_of_the_valence_band_top_percent": {"Cl 3p": 99, "the rest": 1}, "shares_within_0.3_eV_of_the_conduction_band_bottom_percent": {"Y 4d": 83, "Cl 3p": 10, "the rest": 8}, "shares_of_the_highest_filled_state_percent": {"Cl 3p": 99, "the rest": 1}, "shares_of_the_lowest_empty_state_percent": {"Y 4d": 82, "Cl 3p": 8, "the rest": 10}}, "ground_state": {"method": "r²SCAN+rVV10", "program": "our DFT code", "energy_above_hull_meV_per_atom": 34, "magnetic_order": "none"}, "notes_on_the_results": {"notes": ["Part of Y 4d lies far down, among the s bands, which pull its lower mark down to −13.2 eV, and can pull its centre too, which comes out at −3.18 eV, so neither is given as a value.", "The highest energy at which Rb 4p holds most of the states is −8.24 eV, and the next band begins 5.85 eV above that."]}, "run_times": {"this_property": ["Our DFT code, r²SCAN+rVV10 single point with density of states (10 atoms, 5×5×5 k-mesh, 10×10×10 k-mesh for the density of states): 33 s on 16 vCPUs (Intel Xeon)."]}}